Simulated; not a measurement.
{"formula": "Ba2SrAl2P4", "space_group": "C2/m", "property": "spin–orbit splittings at the band edges", "method": {"name": "r²SCAN with spin–orbit coupling", "program": "dft", "known_error": "In our tests on 11 semiconductors with no atom heavier than tellurium, r²SCAN's split-off energies were typically 5% under the measured ones (in Carrier and Wei, arXiv:cond-mat/0403409), while its gaps are usually too narrow, and its spin splittings have had only one test against measurement (Sakano et al., arXiv:1205.3005)."}, "notes": ["The bands, and so the gap, were made self-consistent with spin–orbit coupling, with no atom moved.", "The crystal has an inversion, which with time reversal keeps every level twofold, so no band's spins are split.", "Coordinates of k are in the reciprocal axes of the conventional cell."], "caution": "The crystal's structure or ground state is in some doubt; see the notes after the results.", "values": {"r²SCAN_gap_without_the_coupling_eV": 0.64, "r²SCAN_gap_with_the_coupling_eV": 0.64, "valence_top_at": "near k = (0.99, 0.14, 0)", "conduction_bottom_at": "zone-boundary point k = (1, 0, 0)", "valence_spin_splitting_meV": 0, "valence_spin_splitting_coefficient_α_eV_Å": 0, "conduction_spin_splitting_meV": 0, "conduction_spin_splitting_coefficient_α_eV_Å": 0}, "structure": {"cell": {"a": 15.961, "b": 4.06, "c": 7.732, "beta": 111.05}, "sites": [["Ba", "4i", 0.1235, 0, 0.5438], ["Sr", "2a", 0, 0, 0], ["Al", "4i", 0.3275, 0, 0.0269], ["P", "4i", 0.2125, 0, 0.1707], ["P", "4i", 0.4684, 0, 0.2558]], "relaxed_in": "r²SCAN+rVV10", "starting_structure": "a calculated one from the Alexandria database"}, "ground_state": {"method": "r²SCAN+rVV10", "program": "dft", "energy_above_hull_meV_per_atom": 30, "magnetic_order": "none"}, "notes_on_the_results": {"notes": ["Without the coupling, neither edge is a threefold level that lies clear of the other bands, so no split-off energy is given.", "The remaining notes are on the crystal's structure and ground state.", "At its size, the gap in r²SCAN+rVV10 is typically 20 to 40% too narrow, by our tests, and can be under half the real one."]}, "run_times": {"this_property": ["r²SCAN single point, 2 runs (9 atoms): 8 s (48 k-points) and 16 s (160 k-points) on 4 vCPUs (AMD EPYC).", "r²SCAN single point with band energies (9 atoms, 96 k-points, bands at 178 k-points): 11 s on 16 vCPUs (AMD EPYC).", "r²SCAN single point with band energies, 2 runs (9 atoms, 96 k-points): 10 s (bands at 32 k-points) and 14 s (bands at 37 k-points) on 4 vCPUs (AMD EPYC).", "r²SCAN+SOC single point with band energies (9 atoms, 80 k-points, with a search for the band edges over many further k-points): 26 s on 16 vCPUs (AMD EPYC).", "Together these used 13 vCPU-minutes."]}}